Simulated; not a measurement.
{"formula": "Sr3YRhO6", "space_group": "R-3c", "property": "vacancy", "of": {"defect": "Sr vacancy", "charge": 0}, "method": {"name": "r²SCAN supercell, relaxed in a fixed cell", "program": "dft", "known_error": "In 25 pure metals the vacancy's energy was 0.3 eV from the measured one on average and up to 1.1 eV off, and five vacancies other than O's in compounds with a gap were 0.2 to 1.1 eV too low; no alloy or metallic compound was checked, and of magnetic compounds only two oxides, whose O vacancies were 0.3 and 0.9 eV too high."}, "notes": ["It is in a supercell of 88 atoms that repeats every 11.3 Å.", "In the compound the chemical potential of Sr is at most its element's, and wherever it is lower, the vacancy costs less by as much.", "Only the neutral defect was calculated, though in a crystal with a gap a charged one may cost less.", "The remaining notes are on the crystal's structure and ground state.", "In our tests on compounds of Rh, Ir, Pd, Pt or Au with oxygen or a halogen, the gap in r²SCAN was typically 30 to 50% narrower than HSE06's, which may itself be too wide."], "caution": "Some of these results are doubtful; see the notes after them.", "values": {"formation_energy_with_its_atom_put_in_its_element_eV": 6.96, "the_same_with_no_atom_moved_eV": 8.1, "element_as": "fcc Sr (space group Fm-3m, ferromagnetic in r²SCAN, unlike the real metal; the moments lower that metal by about 8 meV per Sr atom)", "change_of_net_moment_muB": 2.0}, "structure": {"cell": {"a": 9.775, "c": 11.335}, "sites": [["Sr", "18e", 0.3696, 0, 0.25], ["Y", "6a", 0, 0, 0.25], ["Rh", "6b", 0, 0, 0], ["O", "36f", 0.0226, 0.179, 0.3877]], "relaxed_in": "r²SCAN", "starting_structure": "a calculated one from the Materials Project"}, "ground_state": {"method": "r²SCAN", "program": "dft", "energy_above_hull_meV_per_atom": 0, "magnetic_order": "none"}, "notes_on_the_results": {"notes": ["Relaxing moves the nearest atoms: 8 O by 0.14 Å outwards on average.", "The crystal's gap in r²SCAN is 2.63 eV, and the vacancy leaves 2.0 holes in the valence band or near it.", "Many real oxides, nitrides and halides trap a hole on one or two anions beside a cation's vacancy, and a functional without exact exchange tends to spread it. So such a vacancy's empty levels may lie much deeper in the gap, and nothing here shows that it is a shallow acceptor.", "A learned potential (PET-OMat) gave DFT its first guess, and found no other low minimum by pushing the atoms around this vacancy. Four further starting structures for DFT had a new bond between two of the vacancy's anions. Those gave no clearly lower form. Also relaxed: the same site from a starting structure with bonded anions, 3.41 eV higher (its largest move is O's 1.35 Å and its shortest new contact is O–O at 1.47 Å); the same site from a starting structure with bonded anions, 3.85 eV higher (its largest move is O's 1.37 Å and its shortest new contact is O–O at 1.46 Å); the same site from a starting structure with bonded anions, 3.89 eV higher (its largest move is O's 1.33 Å and its shortest new contact is O–O at 1.46 Å)."]}, "run_times": {"this_property": ["The learned potential PET-OMat, relaxations of a supercell with a vacancy (87 atoms, 1 defect position): 34 s on 16 vCPUs (AMD EPYC).", "r²SCAN relaxation in a fixed cell, 8 runs (4 k-points): from 25 s (88 atoms, 5 steps) to 76 s (87 atoms, spin-polarised, 5 steps) on 16 vCPUs (AMD EPYC), summing to 6.3 min.", "r²SCAN single point, 16 runs (87 atoms, spin-polarised): from 28 s (4 k-points) to 3.4 min (3×3×3 k-mesh) on 16 vCPUs (AMD EPYC), summing to 14 min.", "r²SCAN single point, 2 runs (22 atoms): 11 s (16 k-points) and 16 s (108 k-points) on 4 vCPUs (AMD EPYC).", "Together these used 5.6 vCPU-hours.", "Its runs, timed or not, include those on the perfect crystal, but not any shared ones behind its element's energy."]}}